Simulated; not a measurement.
{"film": "amorphous In–Ga–Zn oxide (In:Ga:Zn = 2:1:2)", "defect": "one H in an oxygen vacancy", "series": "Single H atoms in oxygen vacancies in amorphous In–Ga–Zn oxide (In:Ga:Zn = 2:1:2), from site to site", "method": "Plane-wave PAW DFT in our DFT code, at the one k-point (¼, ¼, ¼) and at the film's own fixed lattice. r²SCAN found the structures, with the middle of a smooth cutoff at 330 eV in the searches and then at 540 eV. HSE06, DD-PBE0 and HISS are single points at those structures, at 510 eV. DD-PBE0 has 1/ε∞ = 0.265 of exact exchange, by the film's calculated ε∞, and HISS is a double range-separated hybrid. An even number of electrons was relaxed without spin, and then tested for a lower magnetic state in r²SCAN, but in the hybrids only at saddles with a narrow gap. \"HSE06, relaxed\" is no single point, but has each structure converged again in HSE06. At each charge DFT relaxed starting structures about the site, and for a full shell that stayed there a learned potential proposed more. The lowest form at the site was taken, which needn't be the lowest in the cell. Where hops were searched, it then settled, step by step, into any lower minimum that it reaches with its electrons kept, either over less than 0.2 eV or, if that minimum is no hop away, by a way no higher than its lowest hop. Values are for the settled form unless they say otherwise. Only forms with the H on metal were searched, and a hydroxyl beside trapped electrons may lie lower. Further electrons count as the defect's if a metal within 4.2 Å of the H has a good share of them, so their trap may be a new bond beside it. Some starts at −1 moved metals or an O by 1 to 3 Å to make room for one, and how fast such a form arises is unknown. The learned potential followed up only the first round of those starts, and only where that gave a new or lower form. A formation energy has the Fermi level at the conduction edge, counts O from ½O₂ and H from ½H₂ at rest, and has Kumagai and Oba's correction for a charge's images. A level (q/q′) is the Fermi level at which those charges tie. Levels are counted from the same method's conduction edge in the perfect cell, with its atoms at rest, so a negative one is in the gap and a positive one in the band. That edge is at Γ, from a 2×2×2 mesh. Electrons that spread over more than a quarter of the atoms are the band's, and give no value. Atoms' shares and charges, lengths and harmonic wavenumbers are r²SCAN's. A free energy adds the ideal gas and three modes for each atom that comes or goes, and no other change in the film's vibrations or edges. To see whether the glass itself had relaxed, each full shell's form was undone, with any missing O put back in the best of up to 25 holes. A form one hop away wasn't, and may include such a gain. It's the end of one of the lowest few hops, and others may end lower. In, Ga and Zn count as bonded to O within 2.65, 2.35 and 2.5 Å, and to H within 2.45, 2.2 and 2.25. A bond to O is broken or made if it passes that by 0.15 Å on both sides. Coordinates are in Å from the O, the vacant site, the H or the middle of two H.", "film's_making": "The film is modelled by 7 cubic, periodic and stoichiometric cells of 161 atoms, with no surface and no hydrogen of their own. A learned potential cooled each from a melt, at 10 K/ps from 1,900 to 700 K, at no pressure. 1 more of this film's cells was dropped for beginning to crystallise. r²SCAN relaxed the cells to zero pressure, though a cube keeps a shear stress of about 1 GPa, and aged them: it put a vacancy (neutral, and +2) or a proton at each O, or a hydride beside each metal atom, relaxed, undid that and relaxed again, and kept any form that was over 0.04 eV lower with no O–O or metal–metal bond. A wider search can still find lower ones. A sputtered or ALD film isn't made so, and its structure may differ.", "known_errors": "At 34 sites r²SCAN's search was repeated with twice the effort and another seed. Of their 60 forms, 49 kept their energy within 0.05 eV. Seven came out lower, by up to 0.4 eV (about 30% of r²SCAN's gap), and four higher, by up to 0.75. Forms in five compositions were relaxed again in cells eight times as large, in r²SCAN at the lower cutoff and with no new search. Some bare vacancies then gave their electrons to the band, and fell by 0.4 to 1.5 eV (30% of r²SCAN's gap or more), so the small cell can hold forms that a film wouldn't. They were all three neutral ones whose filled level lay within 0.3 eV of the conduction edge, three of 13 from there to 0.7, and seven of nine at +1 within 0.6, but none of 13 deeper forms. With electrons kept at the defect, 39 levels moved by 0.05 eV (root mean square; 4% of that gap), and 81 formation energies by 0.06, but 20 others, in which more than five atoms move over 0.5 Å, by 0.18 (15%). At the same structures, 16 r²SCAN levels differed in VASP by 0.04 eV, and 40 formation energies by 0.07 (root mean squares; 3 and 5% of the gap). From each method's conduction edge, 29 levels lay on average 0.57 eV higher in r²SCAN than in the RPA with G₀W₀'s edge, and 0.40 higher in HSE06 (19 and 14% of G₀W₀'s gap). DD-PBE0's and HISS's differed from the RPA's by 2 and 5% of it (root mean squares), though their gaps are 17% wider. Those tests were made before starts that rearrange the film were added at −1. With about twice the starts, that form's energy then stayed within 0.05 eV at 11 of 16 sites, fell at two, by up to 0.7 eV (about half of r²SCAN's gap), and rose at three, by up to 0.5. In cells eight times as large, 20 forms with two electrons trapped beside one H were relaxed again too. Five of the nine whose filled level lay over r²SCAN's conduction edge or within 0.3 eV of it gave them to the band, but none of 11 deeper ones. With their electrons kept, their levels moved by 0.05 eV (root mean square; 3% of r²SCAN's gap). ", "lab_check": "We found no measured thermodynamic level or formation energy of this defect in an amorphous film, so those and their trends with composition are unchecked. In crystalline ZnO, r²SCAN makes H on an O site a shallow donor, as is observed. Five of hydrogen's harmonic wavenumbers in crystalline ZnO and In₂O₃ were 5.3% from measured ones in r²SCAN (root mean square, with the stretches' anharmonicity taken out), which just misses our bar of 5%. This defect's two were 8% low and 5% high. HSE06's gap of amorphous InGaZnO₄ is 21% under measured ones, and DD-PBE0's and HISS's are 8 to 9% over.", "cell": {"atoms": "In28 Ga14 Zn28 O91", "side_Å": 12.72, "film's_density_g/cm³": 6.03}, "site": "cell 4, site 117 (In2Zn2), an O that was chosen at random, apart from its cell's others", "that_O_in_the_perfect_film": {"its_metals_(and_how_many_O_each_has)": "Zn at 2.03 Å (4 O), Zn at 2.08 Å (4 O), In at 2.11 Å (5 O), In at 2.25 Å (6 O)", "Bader_charge_e": -1.28, "electron's_potential_energy_over_the_mean_at_O_eV": 0.07, "atoms_within_3.5_Å_xyz": "O 0.00 0.00 0.00; Zn -1.51 -0.45 1.28; Zn 1.15 0.07 1.73; In -0.45 0.89 -1.86; In 1.42 -1.36 -1.10; O 2.43 -1.25 0.75; O -0.19 -0.82 2.80; O 0.15 -0.93 -2.81; O 2.78 0.42 -1.50; O -2.57 -0.19 -1.89; O -2.33 -2.17 0.77; O -2.56 1.03 1.98; O 0.96 2.40 -2.30"}, "cell's_gap_eV": {"r²SCAN": 1.25, "HSE06": 2.37, "DD-PBE0": 3.21, "HISS": 3.31, "HSE06, relaxed": 2.43}, "calculated_static_permittivity_in_the_correction": 13.2, "charges": [{"charge": "+1", "starting_structures": "28", "hydrogen_is": "H on metal", "hydrogen": [{"nearest_O_Å": 2.89, "its_metals": "In at 1.75 Å (4 O)", "Bader_charge_e": -0.36}], "from_the_chosen_site_Å": 0.61, "film's_change": {"furthest_move": "Zn by 1.09 Å", "move_over_0.5_Å": "2 Zn, 4 O and 2 In", "bonds_broken": "3 In–O and 1 Zn–O", "bonds_made": "1 In–O and 1 Zn–O"}, "atoms_within_3.5_Å_xyz": "H 0.00 0.00 0.00; In 0.15 0.55 -1.65; In 1.49 -2.05 -1.03; Zn 1.25 -0.59 2.42; O 2.09 -1.76 0.94; O 0.26 -1.35 -2.62; O 2.66 -0.15 -1.30; O -0.63 2.92 0.36; O -1.58 1.53 -2.48; O -2.73 -1.02 -1.62; Zn -2.05 -1.46 2.22; O -2.58 0.35 2.24", "H's_wavenumbers_cm⁻¹": [1633, 560, 475], "formation_energy_eV": {"r²SCAN": 2.69, "HSE06": 2.57, "DD-PBE0": 2.92, "HISS": 3.02, "HSE06, relaxed": 2.62}, "of_which_the_images'_correction_in_r²SCAN_eV": 0.08, "a_lower_form_one_hop_away": {"hop": "from H on metal to a hydroxyl", "barrier_in_r²SCAN_eV": 1.09, "formation_energy_eV": {"r²SCAN": 1.8, "HSE06": 1.56, "DD-PBE0": 1.92, "HISS": 2.1, "HSE06, relaxed": 1.62}}, "to_add_for_a_free_energy_eV": {"note": "Those two gases can't be in equilibrium together. In H₂, water sets a far lower potential for O, which wasn't calculated."}}, {"charge": "0", "starting_structures": "3, of which 3 gave electrons to the conduction band", "no_form": "r²SCAN found none here, and the hybrids weren't tried."}, {"charge": "−1", "starting_structures": "74, of which 51 gave electrons to the conduction band, 4 trapped their charge elsewhere in the film and 2 went to another place or bonding", "hydrogen_is": "H on metal", "hydrogen": [{"nearest_O_Å": 2.63, "its_metals": "In at 1.84 Å (5 O), In at 2.23 Å (5 O)", "Bader_charge_e": -0.45}], "trapped_electrons": {"of_the_highest_filled_level": "Zn with 2 O has 22% (and gains 0.67 e), Zn with 3 O has 13% (and gains 0.29 e)", "closest_of_those_metals": "Zn–Zn at 2.41 Å, against 4.86 in the perfect film"}, "from_the_chosen_site_Å": 0.38, "film's_change": {"furthest_move": "Zn by 2.26 Å", "move_over_0.5_Å": "3 Zn, 7 O and 3 In", "bonds_broken": "4 In–O and 6 Zn–O", "bonds_made": "5 In–O and 3 Zn–O"}, "atoms_within_3.5_Å_xyz": "H 0.00 0.00 0.00; In 0.30 1.10 -1.45; In 1.39 -1.55 -0.80; Zn -0.61 1.86 1.68; O 0.28 -0.86 -2.47; O 2.22 -1.37 1.06; O -0.17 2.83 0.02; O 2.65 0.40 -1.08; O -2.74 -0.62 -1.48; Zn 0.95 0.58 3.01; Zn -1.91 -0.97 2.40; O -2.38 0.92 2.21; O -1.54 1.92 -2.31; O -2.32 -2.31 1.06", "H's_wavenumbers_cm⁻¹": [1354, 723, 636], "trapped_electrons'_Kohn–Sham_level_eV": {"r²SCAN": 0.19, "HSE06": -0.27, "DD-PBE0": -0.99, "HISS": -0.63, "HSE06, relaxed": -0.42}, "formation_energy_eV": {"r²SCAN": 4.66, "HSE06": 4.25, "DD-PBE0": 3.93, "HISS": 4.3, "HSE06, relaxed": 4.24}, "of_which_the_images'_correction_in_r²SCAN_eV": 0.07, "to_add_for_a_free_energy_eV": {"note": "Those two gases can't be in equilibrium together. In H₂, water sets a far lower potential for O, which wasn't calculated."}}], "level_(+1/−1)_from_the_conduction_edge_eV": {"r²SCAN": 0.99, "HSE06": 0.84, "DD-PBE0": 0.51, "HISS": 0.64, "HSE06, relaxed": 0.81}, "that_level_with_the_lower_forms_one_hop_away_eV": {"r²SCAN": 1.43, "HSE06": 1.35, "DD-PBE0": 1.01, "HISS": 1.1, "HSE06, relaxed": 1.31}, "stable_charge_at_the_conduction_edge,_before_any_hop": {"r²SCAN": "+1", "HSE06": "+1", "DD-PBE0": "+1", "HISS": "+1", "HSE06, relaxed": "+1"}, "those_methods_agree_on_it": true, "formation_energy_of_this_site's_vacancy_with_no_H,_before_any_settling_elsewhere,_by_charge_eV": {"+2": {"r²SCAN": 2.5, "HSE06": 2.49, "DD-PBE0": 3.19, "HISS": 3.16, "HSE06, relaxed": 2.58}, "0": {"r²SCAN": 3.38, "HSE06": 3.14, "DD-PBE0": 3.18, "HISS": 3.53, "HSE06, relaxed": 3.16}}, "energy_of_filling_it_from_H₂,_for_each_H,_with_electrons_at_the_conduction_edge_eV": {"from charge 0 to +1": {"r²SCAN": -0.69, "HSE06": -0.57, "DD-PBE0": -0.26, "HISS": -0.51, "HSE06, relaxed": -0.54}, "from charge +2 to +1": {"r²SCAN": 0.19, "HSE06": 0.08, "DD-PBE0": -0.27, "HISS": -0.14, "HSE06, relaxed": 0.04}}, "notes": ["At charge −1, in r²SCAN and HSE06, the highest filled level lies over the conduction edge or within 0.3 eV of it, so in a larger cell the band may take its electrons.", "At charge −1, a start whose charge was trapped further off, and so doesn't count as this defect's, lay 0.9 eV lower in the search.", "At charge −1, the film doesn't go back once the defect is undone, but in r²SCAN stays 0.11 eV over where it began.", "HSE06's relaxation of the perfect film moved an atom by 0.7 Å, so its formation energies may include a change of the film's own."], "note_on_the_runs": "A run of rough relaxations has up to four, with the time of all and the steps of the longest.", "run_times": ["rough r²SCAN relaxations of a search, in our DFT code, 20 runs (161 atoms): 46 to 632 s each on 8 vCPUs (AMD EPYC).", "relaxations with a learned potential, and not DFT, 2 runs (161 atoms): 7 to 10 s each on one shared H100.", "rough r²SCAN relaxations of a search, in our DFT code, 26 runs (161 atoms): 175 to 2,466 s each on 4 vCPUs (AMD EPYC, Intel Xeon).", "r²SCAN relaxation and single point, in our DFT code, 3 runs (161 atoms): 199 to 357 s each on 8 vCPUs (AMD EPYC, Intel Xeon).", "single points in HSE06, DD-PBE0, HISS, with the search for lower states, in our DFT code, 2 runs (161 atoms): 37 to 67 s each on one H200.", "HSE06 relaxation and single point, in our DFT code, 2 runs (161 atoms): 29 to 30 s each on one H200.", "r²SCAN force constants by finite differences, in our DFT code, 3 runs (161 atoms): 234 to 397 s each on 8 vCPUs (AMD EPYC, Intel Xeon).", "single points in HSE06, DD-PBE0, HISS, with the search for lower states, in our DFT code (161 atoms): 831 s on 16 vCPUs (AMD EPYC).", "HSE06 relaxation and single point, in our DFT code (161 atoms): 518 s on 16 vCPUs (AMD EPYC).", "the molecule O₂ in each method, in our DFT code (2 atoms): 48 s on one H200.", "the molecule H₂ in each method, in our DFT code (2 atoms): 104 s on one H200.", "r²SCAN relaxation and single point, in our DFT code (161 atoms): 18 s on one H200.", "single points in r²SCAN, HSE06, DD-PBE0, HISS, with the search for lower states, in our DFT code (161 atoms): 116 s on one H200.", "single points in HSE06, with the search for lower states, in our DFT code (161 atoms): 42 s on one H200."]}